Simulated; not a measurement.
{"fragment": "Ru(hfac)2(CO)2", "formula": "RuC12H2O6F12", "abbreviations": {"hfac": "hexafluoroacetylacetonate, C5HO2F6"}, "face": "Ru(0001)", "about": "Part of a network of reactions for the thermal atomic layer deposition of Ru on itself. The slab was cut from the crystal at rev-vdW-DF2's lattice (a = 2.711, c = 4.276 Å), and is 6.4 Å thick, with its lowest 50% of atoms held. In rev-vdW-DF2's tests of this slab with Cl, CO and an adatom, a finer k-mesh than the energies' moved an energy of adsorption by up to 0.01 eV (0.5%), a wider cell (where the site was the same) by 0.01 eV (0.6%), and more held layers by 0.07 eV (3.3%), where the percentages are of those energies' mean size.", "method": "Plane-wave PAW DFT. rev-vdW-DF2 made the structures and vibrations, from starts that learned potentials proposed, and r²SCAN+rVV10, optB88-vdW and RPBE are single points on those structures. optB88-vdW is close kin to rev-vdW-DF2, so their agreement shows little, and RPBE has no dispersion, so it binds large fragments too weakly. A star marks what is adsorbed. Each fragment is alone in its cell on a clean face, where a film that grows is crowded and rough. Energies are electronic, with no zero-point energy unless they say so. The slab is Ru100, with its lowest 50 atoms held, in a cell of 1.59 nm² by 27.5 Å, with a dipole correction. Its k-mesh is 2×2 shifted for structures and 3×3 shifted for energies, which are extrapolated from a Gaussian smearing of 0.2 eV. Each energy had a search for lower electronic states. rev-vdW-DF2's also tested for a magnet, and the other methods have spin only where it found one. Free molecules and solids were relaxed in rev-vdW-DF2 too, in cells and meshes of their own, and each method has one cutoff for them and the slab. Atoms count as bonded within 1.22 times the sum of their covalent radii plus 0.1 Å, and hollows of different stacking aren't told apart. Wavenumbers are with the slab held still, so by the reduced mass the stretch of a bond to one of its atoms is too low, by up to about half where that atom is much the lighter.", "search": "The learned potential PET-MAD relaxed 112 starts, which were made by bringing the free molecule down onto the face, and as that could put its centre on the slab, 72 more that were docked. It then tried 96 changes to the lowest. Another learned potential relaxed 144 more starts. DFT relaxed 5 of the proposed structures. Its state came from none of those searches' starts, but from a second search or a saddle's descent. Its metal stayed off the slab. ", "known_errors": ["Against 9 binding energies of H, O and small molecules on Ru, Rh and Ir, derived from measurements, the mean absolute error was 0.33 eV (29% of the mean size) in rev-vdW-DF2, 0.49 (43%) in r²SCAN+rVV10, 0.33 (29%) in optB88-vdW and 0.29 (25%) in RPBE. In rev-vdW-DF2, all of them were too strong. RPBE's error is mostly that of NH₃ and two alkanes, which it binds too weakly or not at all. In rev-vdW-DF2, 7 differences between them of over 0.2 eV (0.61 on average) were 25% off, and 100% had the right sign. So rev-vdW-DF2 missed our pass mark (0.2 eV and 25%, with differences under 50% off and 85% right in sign). Trends between faces are barely tested. No measured case had a halogen, a precursor or a large ligand, or was on Mo or a compound.", "In all 26 whole reactions that were checked against tabulated enthalpies (of metal halides, carbonyls and RuO₄), all four methods put the way from the gaseous precursor to the film too far uphill, by a mean 1.6 to 1.9 eV a molecule (47% to 57% of the mean size). Their spread doesn't show this error, and how it's shared among the steps is unknown.", "A random 75 early fragments were searched again, about three times as hard and from another seed. In rev-vdW-DF2 that found a state over 0.1 eV lower (3% of a mean formation energy) in 6 of them, by at most 0.8 eV. The larger ones among them had had about 50 to 65 starts on PET-MAD, where later ones have 112."], "adsorption_energy_eV": {"reaction": "Ru(hfac)2(CO)2(g) → Ru(hfac)2(CO)2*", "rev-vdW-DF2": -3.35, "r²SCAN+rVV10": -4.46, "optB88-vdW": -3.48, "RPBE": 1.03, "range": "5.49 eV, 178% of their mean size (1.11 eV without RPBE)", "signs": "differ, but only by RPBE's"}, "formation_energy_eV": {"reaction": "Ru(solid) + 12 CH4(g) + 6 H2O(g) + 12 HF(g) → Ru(hfac)2(CO)2* + 35 H2(g)", "rev-vdW-DF2": 19.74, "r²SCAN+rVV10": 20.57, "optB88-vdW": 18.7, "RPBE": 27.76, "range": "9.06 eV, 42% of their mean size (1.87 eV without RPBE)", "signs": "agree"}, "desorption": {"about": "Whole, by detailed balance with an ideal gas, assuming that every collision sticks with no barrier, on 15 sites a nm². It may react sooner. The adsorbate's atoms vibrate harmonically on a rigid slab, with imaginary modes and those under 50 cm⁻¹ raised to that, which understates the entropy of what is loosely bound.", "°C": [200, 300, 400], "rev-vdW-DF2_zero_point_change_on_adsorbing_eV": -0.14, "free_energy_of_adsorption_at_10_Pa_eV": {"rev-vdW-DF2": [-1.75, -1.4, -1.05], "r²SCAN+rVV10": [-2.86, -2.51, -2.16], "optB88-vdW": [-1.89, -1.53, -1.19]}, "log10_rate_constant_per_s": {"rev-vdW-DF2": [-15.2, -8.8, -4.4], "r²SCAN+rVV10": [-27.0, -18.6, -12.7], "optB88-vdW": [-16.6, -10.0, -5.4], "range": [11.8, 9.8, 8.3]}, "unbound_at_this_structure_or_too_weakly_bound_for_a_rate_in": ["RPBE"]}, "in_rev-vdW-DF2": {"bonded": "O to 1 Ru (×3); C to 1 Ru (×5)", "bonds_to_the_slab_Å": {"O6–Ru(s)": [2.21], "C7–Ru(s)": [2.17], "C8–Ru(s)": [2.24], "C10–Ru(s)": [2.19], "O11–Ru(s)": [2.11], "C22–Ru(s)": [2.33], "C24–Ru(s)": [2.19], "O25–Ru(s)": [2.04]}, "own_bonds_Å": {"Ru1–C2": 1.85, "C2–O3": 1.15, "Ru1–C4": 1.87, "C4–O5": 1.15, "Ru1–O6": 2.11, "O6–C7": 1.4, "C7–C8": 1.45, "C8–C10": 1.48, "Ru1–O11": 2.14, "C10–O11": 1.41, "C10–C12": 1.53, "C12–F13": 1.36, "C12–F14": 1.36, "C12–F15": 1.36, "C7–C16": 1.52, "C16–F17": 1.35, "C16–F18": 1.39, "C16–F19": 1.35, "Ru1–O20": 2.07, "O20–C21": 1.26, "C21–C22": 1.43, "C22–C24": 1.5, "Ru1–O25": 2.19, "C24–O25": 1.42, "C24–C26": 1.53, "C26–F27": 1.36, "C26–F28": 1.36, "C26–F29": 1.36, "C21–C30": 1.55, "C30–F31": 1.35, "C30–F32": 1.36, "C30–F33": 1.35}, "bader_charge_e": -1.81, "bader_charges_e": {"Ru1": 1.3, "C2": 0.99, "O3": -1.08, "C4": 1.0, "O5": -1.08, "O6": -1.01, "C7": 0.43, "C8": -0.12, "C10": 0.39, "O11": -1.03, "C12": 1.71, "F13": -0.62, "F14": -0.64, "F15": -0.64, "C16": 1.7, "F17": -0.64, "F18": -0.63, "F19": -0.62, "O20": -1.05, "C21": 0.82, "C22": -0.15, "C24": 0.37, "O25": -1.02, "C26": 1.7, "F27": -0.62, "F28": -0.64, "F29": -0.64, "C30": 1.77, "F31": -0.62, "F32": -0.65, "F33": -0.61}, "work_function_eV": {"clean": 5.29, "with_it": 5.51}, "d_band_centre_of_the_bonded_atoms_when_clean_eV": -1.46, "largest_move_of_a_slab_atom_Å": 0.13, "wavenumbers_cm-1": "23 36 43 49 53 58 61 66 68 73 79 86 89 94 104 113 121 126 132 149 156 176 180 183 207 232 234 238 256 258 276 279 298 337 343 354 390 397 416 433 444 450 460 466 489 492 497 498 502 514 527 528 540 551 554 567 569 591 610 624 628 659 676 685 701 733 740 764 778 779 816 871 890 941 946 955 1007 1023 1041 1044 1067 1076 1093 1096 1105 1110 1139 1152 1157 1196 1201 1213 1337 1372 1497 1990 2051 2821 3057", "poses_and_their_eV_above_it_on_the_structures_mesh": [["O to 1 Ru (×3); C to 1 Ru (×5)", 0.0], ["Ru to 2 Ru; C to 3 Ru; O to 1 Ru (×3); C to 1 Ru (×3)", 0.2], ["Ru to 2 Ru; C to 3 Ru; O to 1 Ru (×3); C to 1 Ru (×3)", 0.25], ["Ru to 1 Ru; C to 2 Ru; O to 1 Ru (×3); C to 1 Ru (×3)", 0.32]], "structure_Å": "Ru1 0.00 0.00 3.26; C2 0.97 0.64 4.70; O3 1.47 0.92 5.70; C4 -0.11 -1.58 4.24; O5 -0.11 -2.57 4.83; O6 1.72 -0.55 2.16; C7 2.74 0.40 2.15; C8 2.57 1.84 2.16; H9 3.39 2.40 2.61; C10 1.29 2.57 2.05; O11 0.17 1.72 1.99; C12 1.09 3.70 3.06; F13 0.85 3.25 4.32; F14 0.03 4.49 2.75; F15 2.19 4.49 3.14; C16 3.92 -0.13 2.95; F17 4.98 0.70 2.97; F18 4.36 -1.35 2.45; F19 3.58 -0.39 4.24; O20 -1.64 1.08 3.89; C21 -2.68 1.31 3.20; C22 -3.26 0.52 2.16; H23 -4.36 0.67 2.15; C24 -2.84 -0.91 2.01; O25 -1.43 -1.04 1.96; C26 -3.39 -1.85 3.08; F27 -2.99 -1.49 4.34; F28 -4.75 -1.86 3.10; F29 -2.96 -3.13 2.90; C30 -3.41 2.58 3.71; F31 -2.61 3.66 3.61; F32 -4.54 2.84 3.01; F33 -3.75 2.42 5.00; Ru(s) 1.64 -1.23 0.06; Ru(s) 3.06 1.08 0.11; Ru(s) 1.61 3.40 0.05; Ru(s) 0.23 1.15 -0.04; Ru(s) -2.50 1.15 0.05; Ru(s) -3.72 -1.28 0.04; Ru(s) -1.07 -1.26 -0.03"}, "run_times": ["a search for a fragment's poses with the learned potential PET-MAD (133 atoms): 2,227 s on 16 vCPUs (AMD EPYC).", "relaxations with a learned potential, and not DFT (133 atoms): 34 s on one shared H100.", "rev-vdW-DF2 relaxation of a slab, 6 runs (100 to 133 atoms): 82 to 1,286 s each on 16 vCPUs (AMD EPYC, Intel Xeon).", "rev-vdW-DF2 single point on a slab, with a search for lower electronic states, 2 runs (100 atoms): 43 to 1,062 s each on 16 vCPUs (AMD EPYC).", "r²SCAN+rVV10 single point on a slab, with a search for lower electronic states, 2 runs (100 to 133 atoms): 330 to 457 s each on 16 vCPUs (AMD EPYC).", "optB88-vdW single point on a slab, with a search for lower electronic states, 2 runs (100 to 133 atoms): 94 to 159 s each on 16 vCPUs (AMD EPYC).", "RPBE single point on a slab, with a search for lower electronic states, 2 runs (100 to 133 atoms): 73 to 451 s each on 16 vCPUs (AMD EPYC, Intel Xeon).", "a run of the DFT code that needed more memory (133 atoms): 816 s on 16 vCPUs (AMD EPYC).", "rev-vdW-DF2 single point on a slab, with a search for lower electronic states (133 atoms): 798 s on 32 vCPUs (Intel Xeon).", "rev-vdW-DF2 force constants of an adsorbate by finite differences in the DFT code, 6 runs (133 atoms): 1,846 to 4,257 s each on 16 vCPUs (AMD EPYC, Intel Xeon)."]}